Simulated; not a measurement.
{"formula": "BaFeBP2O9", "space_group": "P-1", "property": "magnetic ground state among collinear orders", "method": {"name": "r²SCAN+U (U = 2.5 eV on Fe)", "program": "dft", "known_error": "On oxides and halides with a U in our tests, it told rightly whether a magnet has a net moment or is an antiferromagnet in 158 of 184, missed measured ordered moments by 0.3 μB on average, and gave an order to 10 of 11 that really have none. Its competing phases and elements may have used one too. Put on one zero, their energies agreed within 0.13 meV per atom in nine of ten, but about one magnetic run in fifty ended in another state."}, "notes": ["The moments are spins alone, and a site's is that within a sphere whose radius is about 0.4 of its atom's shortest bond.", "A label such as O1 counts that element's sites, in the structure's order.", "In our tests on oxides, the gap in r²SCAN with a U missed measured ones by 0.5 eV on average, and was about as often too wide as too narrow."], "caution": "Some of these results are doubtful; see the notes after them.", "values": {"magnetic_order": "antiferromagnetic", "kind_of_order_is_decided_in_this_method": true, "net_moment_μB_per_formula_unit": 0.0, "site_moments_μB": {"Fe": [3.85, -3.85], "O1": [0.05, -0.05], "O2": [0.05, -0.05], "O3": [0.18, -0.18], "O5": [0.04, -0.04], "O7": [0.05, -0.05], "O9": [0.03, -0.03]}, "list_of_orders": [{"order": "the ground state's order (spins opposed in none of the Fe–Fe pairs at 5.18 Å, all at 5.29 Å, all at 5.80 Å and all at 6.45 Å)", "energy_meV_per_magnetic_atom": -4.2}, {"order": "spins opposed in none of the Fe–Fe pairs at 5.18 Å, all at 5.29 Å, none at 5.80 Å and none at 6.45 Å", "energy_meV_per_magnetic_atom": -4.2}, {"order": "spins opposed in none of the Fe–Fe pairs at 5.18 Å, all at 5.29 Å, all at 5.80 Å and none at 6.45 Å", "energy_meV_per_magnetic_atom": -3.9}, {"order": "spins opposed in none of the Fe–Fe pairs at 5.18 Å, all at 5.29 Å, none at 5.80 Å and all at 6.45 Å", "energy_meV_per_magnetic_atom": -3.9}, {"order": "spins opposed in all of the Fe–Fe pairs at 5.18 Å, none at 5.29 Å, none at 5.80 Å and none at 6.45 Å", "energy_meV_per_magnetic_atom": -3.8}, {"order": "parallel spins", "energy_meV_per_magnetic_atom": 0}]}, "structure": {"cell": {"a": 5.289, "b": 8.037, "c": 8.21, "alpha": 88.62, "beta": 87.95, "gamma": 79.77}, "sites": [["Ba", "2i", 0.2278, 0.1338, 0.3089], ["Fe", "2i", 0.2223, 0.2104, 0.8062], ["B", "2i", 0.3741, 0.5436, 0.7386], ["P", "2i", 0.2771, 0.8132, 0.9444], ["P", "2i", 0.2992, 0.705, 0.4261], ["O", "2i", 0.0051, 0.7847, 0.9908], ["O", "2i", 0.0489, 0.8115, 0.3669], ["O", "2i", 0.2127, 0.4369, 0.7937], ["O", "2i", 0.2375, 0.6637, 0.6074], ["O", "2i", 0.254, 0.9501, 0.8071], ["O", "2i", 0.3715, 0.5369, 0.3348], ["O", "2i", 0.4221, 0.8576, 0.0887], ["O", "2i", 0.4462, 0.6545, 0.865], ["O", "2i", 0.4853, 0.1896, 0.5855]], "relaxed_in": "r²SCAN+U (U = 2.5 eV on Fe)", "starting_structure": "a calculated one from the Alexandria database"}, "ground_state": {"method": "r²SCAN+U", "program": "dft", "energy_above_hull_meV_per_atom": 23}, "notes_on_the_results": {"notes": ["By their coarse meshes of k-points, the list's energies can be several meV off.", "Spins are parallel out to 5.18 Å, and opposed in all of the Fe–Fe pairs at 5.29 Å and in all at 5.37 Å.", "This is the lowest state found from 17 collinear starts. The list's distances and energies, per Fe, are from rougher runs with fewer k-points, on the structure relaxed from parallel spins. With the full k-points, and relaxed only where that promised a gain, this state lies 4.2 meV per Fe below parallel spins. Relaxing this order promised next to no gain, so its structure is the one to which the parallel start relaxed. The list leaves out further states, from −3.8 up."]}}